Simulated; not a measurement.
{"material": "amorphous SiO₂/largely crystalline HfO₂ with an oxide layer of 50% Al and 50% Mg, at 3.6×10¹⁴ cations/cm²", "family": "thinner and thicker dipole layers between amorphous silica and largely crystalline hafnia", "design": {"dopant": "Mg", "codopant": "Al", "share": 50, "cations": 4}, "added_cations_1e14_per_cm2": {"Al": 1.81, "Mg": 1.81}, "method": "Learned potentials made this structure. NEP89 quenched the two films, and PET-MAD relaxed them, and then, with every mass set to 25 u, melted the middle of the stack at 5000 K, held it at 3200 K for 4.5 ps, cooled it to 1400 K in 9 ps and then to 100 K, and relaxed it. r²SCAN at 500 eV (PAW, Γ point, dipole correction) then relaxed it for up to 12 steps, towards 0.12 eV/Å. Atoms tagged 0 stayed where the potentials put them, and those tagged 2 moved as one body. The undoped stacks' and crystalline oxides' values were calculated beforehand in the DFT code, with the same PAW files. A threshold shift is the vacuum step of a blank, which is the same stack with a layer of HfO₂, less this stack's. The blank's layer has as many cations as this one. What HSE06 adds to the blank is taken from a blank with eight. No cell was tested for whether bonds still join the silica to the hafnia.", "check_against_measurements": "At this dose the method failed its check. With La, Al and Y, mean shifts from the blank were 0.165 V off, where predicting no shift gives 0.166, though the three came out in the measured order. From the stack with no layer, which wasn't the check's zero, they were 0.05 V off. The measured values were interpolated or scaled from other doses, and the other elements and quantities are unchecked at this one. Measured with Al alone, in other stacks: +40 mV for each 10¹⁴/cm² (Suarez-Segovia et al., IEEE Electron Device Letters), and +0.12 V for 0.56 nm of its oxide (Zheng et al., IEEE Transactions on Electron Devices, 2022). Measured with Mg alone, in other stacks: −0.2 V (Ritzenthaler et al., ICICDT 2015) and −0.5 V (Sato et al., VLSI Symposium 2008), both at unknown doses.", "limits": "There is no silicon channel, gate metal or fixed charge, and the layer was put at the interface by hand. The potentials have no explicit long-range electrostatics. PET-MAD's energies favour large dipoles more than r²SCAN's do, so it probably exaggerates differences between layers. The slab's free faces can set its gap. The melt's height is fixed by an assumed volume for each oxide, which the added thickness mostly repeats.", "note": "This is one small glass. Its step scatters from glass to glass by 0.6 to 1.2 V, depending on the layer, so only the mean of many is a prediction. A state's shares are as the DFT code divides it among the atoms, and another division would give other shares.", "zero_of_the_shifts": "The blank only adds HfO₂ to HfO₂, which should shift nothing, yet its vacuum step lies 0.21 ± 0.05 V from that of the stack with no layer, for an unknown cause. So the zero of these shifts is unsure by about that much, and those from the blank were mostly more negative than the measured ones. This layer's mean shift is negative from the blank and positive from the stack with no layer, so the calculation doesn't show which way it moves a threshold.", "threshold_shift_of_all_cells_V": {"mean": -0.054, "standard_error": 0.075, "cells": 126, "mean_from_the_stack_with_no_layer": 0.156}, "r2SCAN": {"vacuum_step_hafnia_less_silica_eV": -1.628, "slab_gap_eV": 4.065, "highest_filled_state_shares": {"O": 0.95, "Si": 0.0, "Hf": 0.05, "Al": 0.0, "Mg": 0.0}, "lowest_empty_state_shares": {"O": 0.37, "Si": 0.0, "Hf": 0.63, "Al": 0.0, "Mg": 0.0}, "threshold_shift_V": -0.078, "largest_force_left_eV_per_angstrom": 0.116, "dopants": {"Al": {"effective_coordination_number": 3.61, "oxygen_bond_angstrom": 1.743, "share_of_its_oxygens_on_Si": 0.38, "share_of_its_oxygens_on_Hf": 0.62}, "Mg": {"effective_coordination_number": 4.14, "oxygen_bond_angstrom": 1.993, "share_of_its_oxygens_on_Si": 0.12, "share_of_its_oxygens_on_Hf": 0.88}}, "Si_O_Si_bridges": 43, "oxygens_on_one_Si": 10, "O_O_bonds": 0}, "structure_from_the_learned_potentials": {"cell_angstrom": [10.5, 10.5, 28.0], "elements": "O O O O O Si Si O Si Si Si Si O O O O O O Si O O O Si O Si Si O Si Si O O O O O O Si O O O O Si O O O O Si Si Si O O O Si Si Si O O O O O O O Si O O O Si O O Si Si O O Hf Hf O Hf Hf O Hf O O O O O Hf O O O O Hf O O Hf Hf Hf Hf Hf O Hf O O Hf Hf O O O O O O O O Hf O O Hf O Hf O O O O O Hf O O Hf O O O O O Hf O O O O Hf O Hf O O O Hf O O O O Al Al O O Mg Mg", "tags": "111000101010110100111100010011000101110011101011010100111101110001110000212121122211121111122121111122212111222222222221211111122122211121121222111111111", "positions_angstrom": [[10.152, 2.02, 12.594], [10.278, 8.195, 8.657], [0.522, 7.284, 16.502], [3.056, 2.138, 5.54], [9.836, 2.84, 7.833], [6.588, 8.017, 8.79], [9.341, 5.288, 11.689], [6.633, 6.939, 7.585], [2.986, 8.241, 9.686], [5.746, 5.693, 7.097], [5.286, 2.992, 11.65], [9.728, 3.36, 6.278], [9.48, 9.701, 10.647], [5.461, 9.607, 12.884], [7.892, 8.933, 8.635], [3.531, 8.098, 13.754], [4.562, 0.267, 6.707], [6.863, 2.815, 7.773], [6.986, 7.034, 11.737], [1.477, 3.519, 11.206], [5.074, 1.424, 12.036], [6.582, 7.245, 10.187], [1.737, 2.535, 6.374], [1.404, 1.349, 7.45], [3.181, 6.99, 6.953], [0.339, 7.003, 9.617], [0.522, 5.616, 8.782], [4.098, 9.515, 7.574], [8.757, 9.6, 12.062], [1.382, 5.441, 14.932], [2.936, 9.624, 8.726], [5.341, 8.984, 8.463], [10.031, 4.957, 6.404], [10.256, 5.191, 13.081], [1.696, 6.51, 6.552], [0.071, 2.718, 11.204], [3.92, 8.43, 11.018], [1.595, 7.736, 10.321], [3.284, 7.019, 8.588], [5.412, 4.876, 8.459], [4.552, 8.292, 12.515], [0.311, 1.69, 9.984], [6.466, 3.594, 12.516], [1.871, 3.975, 7.142], [3.954, 3.817, 11.922], [6.883, 3.196, 6.178], [1.106, 6.156, 13.511], [2.447, 4.021, 12.386], [3.531, 8.483, 6.451], [1.973, 3.243, 13.72], [0.426, 2.668, 5.418], [3.884, 8.442, 15.325], [5.512, 3.273, 8.573], [0.095, 1.511, 8.405], [7.823, 5.698, 12.033], [9.431, 3.878, 10.924], [2.265, 5.656, 12.501], [9.88, 6.557, 10.836], [6.562, 4.777, 6.049], [5.486, 8.608, 15.414], [9.714, 9.84, 13.344], [9.323, 9.45, 9.048], [9.449, 0.382, 8.308], [4.343, 6.039, 6.373], [8.344, 2.953, 5.57], [6.132, 0.555, 12.853], [5.628, 2.888, 10.093], [5.591, 7.038, 12.539], [0.892, 5.282, 7.244], [4.426, 1.811, 6.331], [4.299, 2.592, 7.754], [5.72, 2.302, 5.483], [7.367, 1.772, 22.152], [0.38, 2.955, 18.485], [2.114, 0.629, 22.571], [0.31, 8.265, 18.353], [3.866, 1.779, 22.152], [8.136, 10.213, 15.419], [8.969, 1.185, 14.104], [2.111, 5.882, 22.579], [0.364, 3.032, 20.573], [9.114, 8.322, 22.521], [4.608, 9.595, 18.251], [9.431, 6.9, 18.729], [3.665, 3.212, 18.394], [5.619, 0.628, 22.575], [3.444, 7.282, 16.406], [3.611, 4.658, 17.01], [2.056, 1.769, 18.358], [7.567, 3.311, 18.39], [10.424, 1.634, 15.294], [0.362, 5.558, 20.765], [3.862, 7.032, 22.149], [3.09, 0.162, 17.53], [9.115, 9.69, 21.043], [7.527, 7.008, 18.58], [8.599, 0.088, 17.467], [5.589, 3.838, 18.858], [1.834, 5.68, 16.95], [9.259, 4.177, 19.032], [9.112, 5.88, 22.582], [0.363, 1.775, 22.152], [5.615, 9.693, 21.046], [5.996, 3.812, 15.541], [5.614, 5.884, 22.579], [2.05, 9.47, 18.851], [7.135, 1.628, 17.313], [1.985, 4.312, 18.933], [7.366, 0.307, 20.754], [5.613, 3.071, 22.526], [9.115, 3.067, 22.535], [2.113, 9.696, 21.043], [2.111, 8.324, 22.515], [0.363, 8.284, 20.562], [7.365, 7.029, 22.151], [0.363, 0.31, 20.757], [9.114, 4.439, 21.06], [7.373, 3.03, 20.573], [5.61, 8.325, 22.521], [7.423, 8.678, 17.438], [3.865, 8.284, 20.563], [1.991, 6.9, 18.581], [10.09, 8.48, 15.101], [5.431, 6.689, 18.465], [4.258, 1.756, 17.134], [0.263, 3.529, 14.717], [0.698, 7.669, 13.627], [7.369, 8.279, 20.565], [3.863, 5.557, 20.766], [3.059, 9.784, 15.757], [3.867, 0.31, 20.759], [5.614, 4.445, 21.057], [2.116, 3.07, 22.527], [7.677, 0.375, 12.256], [9.343, 1.756, 18.305], [7.408, 5.222, 17.586], [0.362, 7.031, 22.149], [7.903, 8.27, 12.204], [3.825, 7.779, 18.507], [9.113, 0.624, 22.573], [9.258, 9.586, 19.039], [7.366, 5.556, 20.765], [2.111, 4.443, 21.056], [3.866, 3.032, 20.57], [0.55, 3.976, 16.712], [8.637, 3.258, 14.398], [10.337, 9.676, 16.782], [7.171, 8.677, 15.68], [6.918, 3.467, 14.151], [8.385, 7.595, 15.065], [6.544, 1.444, 14.202], [5.764, 1.911, 16.01], [5.526, 5.148, 16.965]]}, "structure_after_r2SCAN": {"cell_angstrom": [10.5, 10.5, 28.0], "elements": "O O O O O Si Si O Si Si Si Si O O O O O O Si O O O Si O Si Si O Si Si O O O O O O Si O O O O Si O O O O Si Si Si O O O Si Si Si O O O O O O O Si O O O Si O O Si Si O O Hf Hf O Hf Hf O Hf O O O O O Hf O O O O Hf O O Hf Hf Hf Hf Hf O Hf O O Hf Hf O O O O O O O O Hf O O Hf O Hf O O O O O Hf O O Hf O O O O O Hf O O O O Hf O Hf O O O Hf O O O O Al Al O O Mg Mg", "tags": "111000101010110100111100010011000101110011101011010100111101110001110000212121122211121111122121111122212111222222222221211111122122211121121222111111111", "positions_angstrom": [[10.042, 2.029, 12.586], [10.28, 8.206, 8.671], [0.361, 7.244, 16.528], [3.056, 2.138, 5.54], [9.836, 2.84, 7.833], [6.588, 8.017, 8.79], [9.276, 5.287, 11.662], [6.633, 6.939, 7.585], [2.969, 8.237, 9.687], [5.746, 5.693, 7.097], [5.221, 2.999, 11.651], [9.728, 3.36, 6.278], [9.433, 9.707, 10.659], [5.372, 9.614, 12.91], [7.892, 8.933, 8.635], [3.445, 8.086, 13.753], [4.562, 0.267, 6.707], [6.863, 2.815, 7.773], [6.921, 7.037, 11.739], [1.387, 3.539, 11.23], [5.02, 1.424, 12.012], [6.547, 7.243, 10.183], [1.737, 2.535, 6.374], [1.404, 1.349, 7.45], [3.181, 6.99, 6.953], [0.32, 6.997, 9.622], [0.522, 5.616, 8.782], [4.098, 9.515, 7.574], [8.686, 9.603, 12.063], [1.275, 5.423, 14.946], [2.936, 9.624, 8.726], [5.341, 8.984, 8.463], [10.031, 4.957, 6.404], [10.18, 5.177, 13.059], [1.696, 6.51, 6.552], [-0.005, 2.722, 11.204], [3.894, 8.44, 11.018], [1.587, 7.71, 10.324], [3.284, 7.019, 8.588], [5.412, 4.876, 8.459], [4.486, 8.29, 12.531], [0.287, 1.697, 9.986], [6.366, 3.61, 12.56], [1.871, 3.975, 7.142], [3.866, 3.792, 11.905], [6.883, 3.196, 6.178], [1.02, 6.139, 13.524], [2.373, 4.013, 12.407], [3.531, 8.483, 6.451], [1.897, 3.232, 13.739], [0.426, 2.668, 5.418], [3.781, 8.427, 15.331], [5.512, 3.273, 8.573], [0.095, 1.511, 8.405], [7.761, 5.698, 12.022], [9.352, 3.876, 10.894], [2.202, 5.649, 12.541], [9.832, 6.552, 10.817], [6.562, 4.777, 6.049], [5.382, 8.555, 15.424], [9.627, 9.84, 13.355], [9.316, 9.455, 9.057], [9.449, 0.382, 8.308], [4.343, 6.039, 6.373], [8.344, 2.953, 5.57], [6.055, 0.555, 12.852], [5.61, 2.911, 10.102], [5.529, 7.037, 12.547], [0.892, 5.282, 7.244], [4.426, 1.811, 6.331], [4.299, 2.592, 7.754], [5.72, 2.302, 5.483], [7.232, 1.741, 22.168], [0.247, 2.937, 18.499], [1.979, 0.598, 22.587], [0.166, 8.236, 18.37], [3.731, 1.748, 22.167], [8.025, 10.186, 15.422], [8.872, 1.177, 14.11], [1.976, 5.851, 22.595], [0.228, 3.001, 20.589], [8.979, 8.291, 22.536], [4.458, 9.598, 18.276], [9.284, 6.879, 18.792], [3.535, 3.197, 18.4], [5.484, 0.597, 22.59], [3.302, 7.286, 16.414], [3.48, 4.639, 17.018], [1.918, 1.752, 18.364], [7.428, 3.286, 18.388], [10.332, 1.616, 15.289], [0.226, 5.526, 20.78], [3.727, 7.001, 22.165], [2.948, 0.154, 17.53], [8.98, 9.659, 21.058], [7.388, 6.989, 18.616], [8.477, 0.061, 17.472], [5.456, 3.81, 18.867], [1.694, 5.656, 16.967], [9.117, 4.139, 19.045], [8.977, 5.849, 22.598], [0.228, 1.744, 22.168], [5.48, 9.662, 21.062], [5.906, 3.782, 15.585], [5.479, 5.853, 22.594], [1.921, 9.438, 18.856], [6.981, 1.586, 17.342], [1.848, 4.286, 18.949], [7.231, 0.276, 20.77], [5.478, 3.039, 22.542], [8.98, 3.036, 22.55], [1.978, 9.665, 21.059], [1.976, 8.292, 22.531], [0.228, 8.252, 20.578], [7.23, 6.998, 22.167], [0.228, 0.279, 20.772], [8.978, 4.408, 21.075], [7.238, 2.999, 20.589], [5.475, 8.294, 22.537], [7.302, 8.63, 17.438], [3.73, 8.253, 20.579], [1.854, 6.873, 18.595], [9.975, 8.457, 15.116], [5.28, 6.68, 18.503], [4.125, 1.74, 17.15], [0.168, 3.514, 14.725], [0.602, 7.646, 13.658], [7.234, 8.248, 20.58], [3.728, 5.525, 20.782], [2.97, 9.782, 15.75], [3.732, 0.279, 20.774], [5.479, 4.413, 21.072], [1.981, 3.039, 22.542], [7.59, 0.364, 12.241], [9.225, 1.738, 18.262], [7.271, 5.212, 17.611], [0.227, 7.0, 22.164], [7.835, 8.272, 12.206], [3.674, 7.774, 18.517], [8.978, 0.592, 22.588], [9.117, 9.573, 19.052], [7.231, 5.525, 20.781], [1.976, 4.412, 21.071], [3.731, 3.001, 20.585], [0.421, 3.956, 16.722], [8.547, 3.258, 14.428], [10.221, 9.655, 16.791], [7.065, 8.642, 15.686], [6.833, 3.467, 14.189], [8.278, 7.566, 15.048], [6.468, 1.44, 14.202], [5.631, 1.88, 16.014], [5.391, 5.152, 16.97]]}, "run_times": ["melt and quench of 2 cells with the learned potential PET-MAD, 64 runs (153 atoms): 1,910 to 5,342 s each on 4 vCPUs (AMD EPYC, Intel Xeon).", "r²SCAN relaxation, 128 runs (153 atoms): 105 to 599 s each on 16 vCPUs (AMD EPYC, Intel Xeon).", "HSE06 single point, 3 runs (153 atoms): 315 to 392 s each on 16 vCPUs (AMD EPYC)."]}